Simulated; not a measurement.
{"formula": "MnCo3Ge2", "space_group": "P-3m1", "property": "band gap", "method": {"name": "HSE06, without phonons or spin–orbit coupling", "program": "dft", "known_error": "In our tests HSE06 closed several narrow gaps, of up to 0.3 eV, and an optical one of 0.75 eV. A zero can also be false where the real crystal has a lower symmetry."}, "notes": ["The remaining notes are on the crystal's structure and ground state.", "r²SCAN puts the magnetic metals Cr, Fe and Co too low in energy beside many of their compounds, so one that has been made can seem unstable, most of all where that element is among its competing phases.", "r²SCAN can give a metal moments that are too large, or that the real one lacks, and can choose the wrong order."], "structure": {"cell": {"a": 4.023, "c": 10.052}, "sites": [["Mn", "2d", "1/3", "2/3", 0.1664], ["Co", "2c", 0, 0, 0.2531], ["Co", "2d", "1/3", "2/3", 0.4207], ["Co", "2d", "1/3", "2/3", 0.9203], ["Ge", "1a", 0, 0, 0], ["Ge", "1b", 0, 0, 0.5], ["Ge", "2d", "1/3", "2/3", 0.6815]], "relaxed_in": "r²SCAN", "starting_structure": "a calculated one from the Alexandria database"}, "values": {"band_gap_eV": 0.0}, "ground_state": {"method": "r²SCAN", "program": "dft", "energy_above_hull_meV_per_atom": 52, "band_gap_eV": 0.0, "magnetic_order": "ferromagnetic"}, "notes_on_the_results": {"notes": ["Neither spin has a gap at the Fermi level in HSE06."]}, "run_times": {"this_property": ["HSE06 single point with band energies (12 atoms, 144 k-points, bands at 6 k-points, spin-polarised): 7.3 min on 16 vCPUs (AMD EPYC).", "HSE06 single point (12 atoms, 144 k-points, spin-polarised): 3.2 min on 16 vCPUs (AMD EPYC).", "Together these used 2.8 vCPU-hours."]}}